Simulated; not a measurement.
{"formula": "Sc2HfN2", "space_group": "R-3m", "property": "electron–phonon coupling and superconductivity", "method": {"name": "An attempt at harmonic phonons and their coupling to the electrons by linear response in r²SCAN, without spin–orbit coupling, and then at the isotropic Eliashberg equations, with an assumed μ* of 0.13, the conventional value (arXiv:cond-mat/9604124), which we take at the phonons' root mean square energy", "program": "dft", "known_error": "In our tests on 39 superconductors it gave 0.3 to 5.5 times the measured transition temperature, and typically 1.3 times, on 20 its λ was typically 1.5 times the value inferred from experiment, and a few metals that hardly superconduct, or don't, got transitions of up to 12 K."}, "notes": ["The DFT code relaxed the crystal again in r²SCAN, where its volume is the same. Linear response gave its harmonic phonons and their coupling to the electrons, on a mesh that stands for a supercell 12 Å wide. The electrons' smearing of 0.4 eV, with which the phonons were calculated, can hide a weak charge-density wave. For the sums over the Fermi surface, the phonons and their coupling were interpolated onto a much denser mesh."], "caution": "Some of these results are doubtful; see the notes after them.", "structure": {"cell": {"a": 3.211, "c": 23.782}, "sites": [["Sc", "6c", 0, 0, 0.2274], ["Hf", "3a", 0, 0, 0], ["N", "6c", 0, 0, 0.3877]], "relaxed_in": "r²SCAN", "starting_structure": "a calculated one from the Alexandria database"}, "values": {"electron_phonon_coupling_lambda": null, "superconducting_temperature_K": null}, "ground_state": {"method": "r²SCAN", "program": "dft", "energy_above_hull_meV_per_atom": 81, "magnetic_order": "antiferromagnetic"}, "notes_on_the_results": {"notes": ["No value is given. The ground state has moments, which a run in PBEsol didn't keep, and this calculation is of the crystal without them.", "The run's numbers follow all the same. They may be far off.", "Coupling: λ = 0.27, with 0.57 states per eV per atom at r²SCAN's Fermi level. The density of states is averaged over much less than 0.1 eV, and a mean over that range differs from it. The phonons that couple have a logarithmic mean of 20.1 meV and a root mean square of 35.6 meV, so λ⟨ω²⟩ = 347 meV². That product goes inversely as the mass of the atoms that move, so it weighs light atoms most, and compares the strength of scattering only between crystals of like masses. The highest phonon is 66.8 meV.", "Phonons under 28.0 meV give half of λ. By wavevector, the 32% of the zone that couples most strongly gives half. The three lowest of the 15 branches give 33%. By the atoms that move, Sc gives 0.14, Hf gives 0.07 and N gives 0.06.", "Transition: the isotropic Eliashberg equations give none down to 0.1 K with an assumed repulsion of μ* = 0.13, or even 0.10.", "The coupling makes the electrons 1 + λ = 1.27 times as heavy, and with that their heat capacity over the temperature is γ = 8.56 mJ/(mol K²) per formula unit. The bands alone give a plasma energy of E = 2.9 eV and a Fermi speed of v = 0.29 × 10⁶ m/s, in the mean over directions. With no isotropic transition, no gap, penetration depth or coherence length is given.", "With an eighth of the points on the mesh for the Fermi surface, λ comes out 4% higher. The full mesh's density of states is within 3% of the converged one. The phonons' own mesh wasn't refined. The phonons were calculated directly at none of the wavevectors that would double the primitive cell, so an instability there could be missed.", "The remaining notes are on the crystal's structure and ground state.", "Only some starts reach its moments, and DFT often gives such a metal moments that the real one lacks, so this one's may not be real."]}, "run_times": {"this_property": ["r²SCAN single point, 2 runs (5 atoms): 5 s (144 k-points) and 10 s (1,350 k-points) on 4 vCPUs (AMD EPYC).", "r²SCAN relaxation (5 atoms, 675 k-points, 5 steps): 11 s on 4 vCPUs (AMD EPYC).", "r²SCAN DFPT electron–phonon coupling with its ground state, Boltzmann resistivity and Eliashberg equations (5 atoms, 675 k-points, 25-point q-mesh, 12,800-point fine k- and q-mesh): 22 min on 60 vCPUs (Intel Xeon).", "Together these used 22 vCPU-hours."]}}